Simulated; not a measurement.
{"series": "Permittivity and gap: rutile TiO₂ with 1 Si for Ti in 8 formula units, as a (hkl) film at 0% biaxial strain", "what_changes": "the film's plane", "about": "These values are gathered from the members' own records, and the series may have further members that aren't given here. A pair of members is compared in the methods that have both. The methods disagree on it if two put it in opposite orders, each by more than any stated margin, and it's otherwise too close to tell if one is within that margin. Signs are counted likewise. A percentage is null where the mean size is within the margin. Agreement between methods doesn't show that they're right.", "quantities": [{"quantity": "1000 over the static permittivity normal to the film", "methods_and_checks": ["DFT in VASP at 0 K, in small ordered cells, from structures that the learned potential PET-MAD proposed. Each functional has its own relaxations. A ferroelectric cell's permittivity is that of one frozen domain. So a dopant or strain that makes it more polar can lower it here, and yet raise it at room temperature, by bringing the Curie point nearer. No such permittivity has a check against measurements. Of the checks against measurements that bear on such cells, r²SCAN+rVV10 passed 1 and missed 4, as the members' records say. It missed the check of changes with doping and alloying. A doped cell is one arrangement in one shape of cell, either of which can decide the sign of a change. Undoped rutile TiO₂ is much too soft here. Its permittivity in r²SCAN+rVV10 is about 270 along a and 440 along c, against a measured 90 and 167 at room temperature, and 115 and 251 at 4 K (Samara and Peercy). So it probably turns polar too readily with strain or dopants. In PBEsol even the stress-free crystal distorts, by its vibration at (½, ½, ¼), which the real one doesn't."], "members": [{"member": "(001)", "r²SCAN+rVV10": 8.4, "PBEsol": 6.7, "LDA": 8.2}, {"member": "(110)", "note": "Its own record lists a doubt.", "r²SCAN+rVV10": 12.8, "PBEsol": 13.0, "LDA": 12.9}], "agreement": {"margin": 0.4, "all methods": {"on_each_member's_sign": {"agree": 2, "disagree": 0}, "on_each_pair's_order": {"agree": 1, "disagree": 0}}, "PBEsol against r²SCAN+rVV10": {"on_each_member's_sign": {"agree": 2, "disagree": 0}, "on_each_pair's_order": {"agree": 1, "disagree": 0}, "mean_difference": -0.75, "mean_absolute_difference_as_percent_of_the_mean_size": 9.0, "mean_absolute_difference_in_changes_between_members_as_percent_of_their_mean_size": 43.2}, "LDA against r²SCAN+rVV10": {"on_each_member's_sign": {"agree": 2, "disagree": 0}, "on_each_pair's_order": {"agree": 1, "disagree": 0}, "mean_difference": -0.05, "mean_absolute_difference_as_percent_of_the_mean_size": 1.4, "mean_absolute_difference_in_changes_between_members_as_percent_of_their_mean_size": 6.8}}}, {"quantity": "1000 over the mean static permittivity", "methods_and_checks": ["DFT in VASP at 0 K, in small ordered cells, from structures that the learned potential PET-MAD proposed. Each functional has its own relaxations. A ferroelectric cell's permittivity is that of one frozen domain. So a dopant or strain that makes it more polar can lower it here, and yet raise it at room temperature, by bringing the Curie point nearer. No such permittivity has a check against measurements. Of the checks against measurements that bear on such cells, r²SCAN+rVV10 passed 1 and missed 4, as the members' records say. It missed the check of changes with doping and alloying. A doped cell is one arrangement in one shape of cell, either of which can decide the sign of a change. Undoped rutile TiO₂ is much too soft here. Its permittivity in r²SCAN+rVV10 is about 270 along a and 440 along c, against a measured 90 and 167 at room temperature, and 115 and 251 at 4 K (Samara and Peercy). So it probably turns polar too readily with strain or dopants. In PBEsol even the stress-free crystal distorts, by its vibration at (½, ½, ¼), which the real one doesn't."], "members": [{"member": "(001)", "r²SCAN+rVV10": 10.4, "PBEsol": 9.2, "LDA": 10.6}, {"member": "(110)", "note": "Its own record lists a doubt.", "r²SCAN+rVV10": 10.4, "PBEsol": 9.2, "LDA": 10.6}], "agreement": {"margin": 0.3, "all methods": {"on_each_member's_sign": {"agree": 2, "disagree": 0}, "on_each_pair's_order": {"agree": 0, "disagree": 0, "too_close_to_tell": 1}}, "PBEsol against r²SCAN+rVV10": {"on_each_member's_sign": {"agree": 2, "disagree": 0}, "on_each_pair's_order": {"agree": 0, "disagree": 0, "too_close_to_tell": 1}, "mean_difference": -1.2, "mean_absolute_difference_as_percent_of_the_mean_size": 11.5, "mean_absolute_difference_in_changes_between_members_as_percent_of_their_mean_size": null}, "LDA against r²SCAN+rVV10": {"on_each_member's_sign": {"agree": 2, "disagree": 0}, "on_each_pair's_order": {"agree": 0, "disagree": 0, "too_close_to_tell": 1}, "mean_difference": 0.2, "mean_absolute_difference_as_percent_of_the_mean_size": 1.9, "mean_absolute_difference_in_changes_between_members_as_percent_of_their_mean_size": null}}}, {"quantity": "the permittivity between fields of ±1 MV/cm normal to the film", "methods_and_checks": ["DFT in VASP at 0 K, in small ordered cells, from structures that the learned potential PET-MAD proposed. Each functional has its own relaxations. Of the checks against measurements that bear on such cells, r²SCAN+rVV10 passed none and missed 1, as the members' records say. A doped cell is one arrangement in one shape of cell, either of which can decide the sign of a change."], "members": [{"member": "(001)", "r²SCAN+rVV10": 115.0, "PBEsol": 137.0, "LDA": 118.0}, {"member": "(110)", "note": "Its own record lists a doubt.", "r²SCAN+rVV10": 80.3, "PBEsol": 76.7, "LDA": 81.3}], "agreement": {"margin": 3.4, "all methods": {"on_each_member's_sign": {"agree": 2, "disagree": 0}, "on_each_pair's_order": {"agree": 1, "disagree": 0}}, "PBEsol against r²SCAN+rVV10": {"on_each_member's_sign": {"agree": 2, "disagree": 0}, "on_each_pair's_order": {"agree": 1, "disagree": 0}, "mean_difference": 9.2, "mean_absolute_difference_as_percent_of_the_mean_size": 13.1, "mean_absolute_difference_in_changes_between_members_as_percent_of_their_mean_size": 73.8}, "LDA against r²SCAN+rVV10": {"on_each_member's_sign": {"agree": 2, "disagree": 0}, "on_each_pair's_order": {"agree": 1, "disagree": 0}, "mean_difference": 2.0, "mean_absolute_difference_as_percent_of_the_mean_size": 2.0, "mean_absolute_difference_in_changes_between_members_as_percent_of_their_mean_size": 5.8}}}, {"quantity": "the gap, in eV", "methods_and_checks": ["DFT in VASP at 0 K, in small ordered cells, from structures that the learned potential PET-MAD proposed. Each functional has its own relaxations, but for the hybrids and any G₀W₀, which are on the r²SCAN+rVV10 structures. Of the checks against measurements that bear on such cells, HSE06 passed 1 and missed none, as the members' records say. A doped cell is one arrangement in one shape of cell, either of which can decide the sign of a change."], "members": [{"member": "(001)", "r²SCAN+rVV10": 2.22, "PBEsol": 1.86, "LDA": 1.81, "HSE06": 3.43, "dielectric-dependent hybrid": 3.14}, {"member": "(110)", "note": "Its own record lists a doubt.", "r²SCAN+rVV10": 2.22, "PBEsol": 1.86, "LDA": 1.81, "HSE06": 3.43, "dielectric-dependent hybrid": 3.14}], "agreement": {"margin": 0.02, "all methods": {"on_each_member's_sign": {"agree": 2, "disagree": 0}, "on_each_pair's_order": {"agree": 0, "disagree": 0, "too_close_to_tell": 1}}, "PBEsol against r²SCAN+rVV10": {"on_each_member's_sign": {"agree": 2, "disagree": 0}, "on_each_pair's_order": {"agree": 0, "disagree": 0, "too_close_to_tell": 1}, "mean_difference": -0.36, "mean_absolute_difference_as_percent_of_the_mean_size": 16.2, "mean_absolute_difference_in_changes_between_members_as_percent_of_their_mean_size": null}, "LDA against r²SCAN+rVV10": {"on_each_member's_sign": {"agree": 2, "disagree": 0}, "on_each_pair's_order": {"agree": 0, "disagree": 0, "too_close_to_tell": 1}, "mean_difference": -0.41, "mean_absolute_difference_as_percent_of_the_mean_size": 18.5, "mean_absolute_difference_in_changes_between_members_as_percent_of_their_mean_size": null}, "HSE06 against r²SCAN+rVV10": {"on_each_member's_sign": {"agree": 2, "disagree": 0}, "on_each_pair's_order": {"agree": 0, "disagree": 0, "too_close_to_tell": 1}, "mean_difference": 1.21, "mean_absolute_difference_as_percent_of_the_mean_size": 54.5, "mean_absolute_difference_in_changes_between_members_as_percent_of_their_mean_size": null}, "dielectric-dependent hybrid against r²SCAN+rVV10": {"on_each_member's_sign": {"agree": 2, "disagree": 0}, "on_each_pair's_order": {"agree": 0, "disagree": 0, "too_close_to_tell": 1}, "mean_difference": 0.92, "mean_absolute_difference_as_percent_of_the_mean_size": 41.4, "mean_absolute_difference_in_changes_between_members_as_percent_of_their_mean_size": null}}}]}